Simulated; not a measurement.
{"formula": "Li2BeH4", "space_group": "P2_1/c", "property": "orbital make-up of the electronic states", "method": {"name": "r²SCAN, with Löwdin's projections of the states", "program": "our DFT code", "known_error": "In our tests on 61 crystals, our DFT code and VASP agreed within 0.05 eV on a centre and 1 point on a share nine times in ten, but another choice of orbitals often changes a share by 10 to 60% of itself, and typically moves a centre by 0.1 eV, or by 0.3 for an early metal's d and 0.7 for a metal's p."}, "notes": ["Our DFT code projects the states on free atoms' orbitals, made orthogonal by Löwdin's method, and our own script averages over energy, so counts and shares are approximate.", "A shell's centre is the mean energy of the middle 80% of its filled states, over all its element's atoms, and its marks are the means around their 10% and 90% points. Its count includes its share of the bonds, so a formally empty shell has one too.", "Energies are from the valence-band top, and states are counted down to −12 eV. A shell may have gaps between its marks, so its centre is a mean and needn't be a level. Weight in a distant band can pull a mark far out, and the centre too.", "The shares of the highest filled and the lowest empty state are means over any states that are degenerate with them. Those within 0.3 eV can differ, since a flatter band nearby can outweigh that state.", "The remaining notes are on the crystal's structure and ground state.", "The gap in r²SCAN is typically 20 to 30% too narrow, by our tests."], "caution": "Some of these results are doubtful; see the notes after them.", "structure": {"cell": {"a": 6.959, "b": 8.258, "c": 8.187, "beta": 92.92}, "sites": [["Li", "4e", 0.0807, 0.073, 0.2943], ["Li", "4e", 0.1822, 0.0749, 0.9414], ["Li", "4e", 0.3422, 0.0902, 0.5906], ["Li", "4e", 0.379, 0.7151, 0.5888], ["Be", "4e", 0.0158, 0.7068, 0.9349], ["Be", "4e", 0.4663, 0.0696, 0.2001], ["H", "4e", 0.0395, 0.1302, 0.7165], ["H", "4e", 0.0517, 0.6248, 0.4093], ["H", "4e", 0.1509, 0.2032, 0.4703], ["H", "4e", 0.1678, 0.6277, 0.027], ["H", "4e", 0.2824, 0.4954, 0.6504], ["H", "4e", 0.4014, 0.0585, 0.8259], ["H", "4e", 0.4733, 0.0921, 0.374], ["H", "4e", 0.4868, 0.717, 0.3781]], "relaxed_in": "r²SCAN", "starting_structure": "a measured one, of the deuterated compound, from the Crystallography Open Database"}, "values": {"filled_shells": {"H 1s": {"electrons_per_atom": 1.2, "centre_eV": -1.91, "lower_mark_eV": -4.6, "upper_mark_eV": -0.4}}, "shares_within_0.3_eV_of_the_valence_band_top_percent": {"H 1s": 69, "the rest": 31}, "shares_within_0.3_eV_of_the_conduction_band_bottom_percent": {"H 1s": 18, "the rest": 82}, "shares_of_the_highest_filled_state_percent": {"H 1s": 69, "the rest": 31}, "shares_of_the_lowest_empty_state_percent": {"H 1s": 18, "the rest": 82}}, "ground_state": {"method": "r²SCAN", "program": "our DFT code", "energy_above_hull_meV_per_atom": 0, "magnetic_order": "none"}, "notes_on_the_results": {"notes": ["The rest of the states lies in shells that aren't named, such as most elements' outer s, or in no orbital, as between the atoms. At the conduction-band bottom it is so large that the named shells are a poor description. Most metals' empty p shells aren't projected on, so their neighbours' counts and shares take in part of that weight.", "The remaining notes are on the crystal's structure and ground state.", "Learned potentials relaxed some other structures of this formula and put them higher, and DFT didn't calculate them, so one may still be lower."]}, "run_times": {"this_property": ["Our DFT code, r²SCAN single point with density of states (56 atoms, 36 k-points, 392-point k-mesh for the density of states): 31 s on 16 vCPUs (AMD EPYC)."]}}